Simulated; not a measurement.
{"formula": "Sc2IrPd", "space_group": "P4/mmm", "property": "optical response and colour of a metal", "method": {"name": "r²SCAN", "program": "dft", "known_error": "In our tests on 21 metals, its reflectance near 633 nm missed the measured one by 4 percentage points in the median, but by 19 to 28 in copper, TiN and AuAl₂, and in an earlier test by 38 in VN."}, "notes": ["The spectrum is that of independent particles, without local fields or spin–orbit coupling. The free electrons' damping isn't calculated, but taken as 0.1 eV. The transitions between bands are smeared by 0.1 eV, and their lifetimes, which would smooth peaks and dips, are left out.", "A reflectance is a flat surface's at normal incidence, and the colour is that of its mirror reflection in daylight. They and ε are means over polarisations. The film is free-standing and has that mean ε, and the sunlight is AM1.5G. The sphere is far smaller than the wavelength, and a value for a range is a mean over photon energy. The dip is the lowest clear local minimum from 390 to 750 nm, and its place is only rough.", "The lowest plasmon is taken as the first energy at which ε₁ rises through zero with an ε₂ under 2, or under 5 if that zero is sharp. The strongest peak of energy loss can lie far higher. Over 8 eV ε₁ often grazes zero, so the plasmon can be many eV wide, and another zero could have counted. Its energy hasn't been tested against measurement."], "structure": {"cell": {"a": 4.635, "c": 3.192}, "sites": [["Sc", "2e", 0, 0.5, 0.5], ["Ir", "1a", 0, 0, 0], ["Pd", "1c", 0.5, 0.5, 0]], "relaxed_in": "r²SCAN", "starting_structure": "a calculated one from the Open Quantum Materials Database"}, "values": {"unscreened_plasma_energy_of_free_electrons_eV": 5.86, "least_unscreened_plasma_energy_over_polarisations_eV": 4.9, "polarisation_of_plasmon_and_onset": "across c", "lowest_plasmon_eV": 11.42, "interband_onset_eV": null, "reflectance_percent": {"450 nm": 33, "550 nm": 47, "633 nm": 52, "650 nm": 54}, "permittivity_at_633_nm": {"ε1": -3.6, "ε2": 11}, "dip_in_reflectance": {"wavelength_nm": 410, "reflectance_percent": 28}, "interband_ε2": {"0.5 eV": 47, "0.75 eV": 28, "1 eV": 25, "1.25 eV": 20, "1.5 eV": 13, "2 eV": 10, "3 eV": 6.4, "5 eV": 14}, "plasmonic_quality_−ε1/ε2_at_633_nm": 0.33, "colour_CIELAB": {"L*": 73, "a*": 1, "b*": 16, "C*": 16}, "sunlight_absorbed_by_an_opaque_piece_percent": 40, "daylight_through_a_10_nm_film_percent": 42, "width_of_hyperbolic_range_eV": 0.0, "absorption_of_a_small_sphere_in_water_um2_per_um3": {"400 to 700 nm": 24, "700 to 1350 nm": 6.4}, "mean_interband_ε2_from_800_to_2500_nm": 25}, "ground_state": {"method": "r²SCAN", "program": "dft", "energy_above_hull_meV_per_atom": 12, "magnetic_order": "none"}, "notes_on_the_results": {"notes": ["The free electrons' plasma energy is 5.86 eV (6.3 across c and 4.9 along c). The plasmon is given for light polarised across c, where the crystal conducts best. That polarisation's ε₁ first rises through zero at 2.48 eV, but with an ε₂ of 6.1 that is too damped to count as a plasmon. The lowest zero that is sharp, or has little loss, is the plasmon at 11.42 eV.", "Up to 8 eV, the mean ε₂ of the transitions between bands has a local peak of 16 at 4.6 eV. For light polarised across c, the ε₂ of the transitions between bands is already over 1 at 0.3 eV, the lowest energy that is looked at, so no onset is given. A clear window, in which it stays under 1 just above the plasmon, is looked for only where the plasmon lies under 5 eV.", "At 633 nm, depending on the polarisation, it reflects 54% across c and 50% along c, a contrast of 4 points.", "Between 0.5 and 5 eV, a small sphere of it in water absorbs with its most prominent peak at 2.40 eV, where its cross-section for each volume is 30 μm² per μm³ and ε is −1.2 + 6.4i for the polarisation that absorbs most. By 5 eV that cross-section has risen further, to 38. The sphere's plasmon needs ε₁ near −3.5 and a small ε₂.", "From 2.23 eV to 2.48 eV, ε₁ is negative for one polarisation and positive for another, and that is the widest of several such stretches. But to count as hyperbolic it has to be larger in size than ε₂ in both, and no such range is 0.05 eV wide. Within that stretch it comes nearest at 2.44 eV, where ε is −0.59 + 6.2i across c and 0.96 + 12i along c.", "The remaining notes are on the crystal's structure and ground state.", "The crystal lies 12 meV per atom above another structure of this formula, one from the Materials Project in space group Fm-3m."]}, "run_times": {"this_property": ["r²SCAN single point with independent-particle optics (4 atoms, 882 k-points, 441-point k-mesh for the optics, 71 bands, k·p interpolation between the k-points): 32 s on 4 vCPUs (AMD EPYC)."]}}